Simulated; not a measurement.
{"formula": "AlV3O9", "space_group": "C2/c", "property": "point defect", "of": {"defect": "Si on V's site", "site": ["V", "4e", 0, 0.4858, 0.25]}, "method": {"name": "r²SCAN supercell at one k-point, searched from several starting structures in PBEsol, relaxed in VASP, given its energies by single points in our DFT code, corrected for its size, and set against HSE06's band edges", "program": "VASP 6.6.1 for the supercells' structures, with our DFT code for their energies, our DFT code for the band edges and the permittivity, and pydefect 0.10.1 for the correction", "known_error": "Twenty-four acceptors' levels were 0.26 eV from measured ones on average, and mostly too deep, and localised holes were up to 0.8 eV too deep; formation energies were 0.5 eV off for Schottky and Frenkel pairs, nearly all in halides, and a like calculation of neutral oxygen vacancies was 0.8 eV off. All those tests but the oxygen vacancies' had VASP's energies for the supercells, and not our DFT code's. The cells weren't relaxed again in our DFT code, which would usually change the energies only slightly. A capture's relaxation and emission peak are more sensitive to that."}, "notes": ["Only the nearest neighbours are listed, so longer bonds may be left out. In such a compound of V, HSE06's gap may be too wide as well as too narrow, and the levels' depths err with it. The edges' error also passes into the formation energies of charged states, and of those with a shallow or localised carrier.", "The remaining notes are on the crystal's structure and ground state.", "In our tests on thirteen oxides of pentavalent V, the gap in r²SCAN was from 13% narrower than the measured one to 30% wider, and more often wider."], "caution": "Some of these results are doubtful; see the notes after them.", "values": {"host_band_gap_eV": 3.9, "stable_charges": [0, -1], "further_charges_may_be_stable": true, "transition_levels": [{"charges": "0/-1", "above_valence_band_eV": 1.8, "below_conduction_band_eV": 2.1, "kind": "hole localised at the defect"}], "formation_energy_with_fermi_level_at_valence_band_top_eV": {"+1": null, "0": 1.92, "-1": 3.71}, "formation_energy_with_fermi_level_in_mid_gap_eV": 1.77, "growth_for_these_energies": {"favours_the_defect": "most", "chemical_potentials_from_elements_at_0_K_eV": {"Si": -6.86, "V": -5.92}, "in_equilibrium_with": ["the phases into which the crystal would decompose, in its place", "O₂ gas at 1000 K and 1 bar", "solid V₂O₅ from our own calculations", "solid SiO₂ from the Materials Project"]}, "unpaired_electrons": {"0": 1, "-1": 0}, "capture_of_a_carrier": {"charge_before": 0, "captures": "electron", "zero_phonon_line_eV": 2.1, "relaxation_energy_eV": 0.78, "mean_phonon_energy_meV": 77, "huang_rhys_factor": 10.2, "classical_barrier_to_nonradiative_capture_eV": 0.55, "emission_peak_if_radiative_eV": 1.32, "emission_width_at_300_K_eV": 0.61}}, "structure": {"cell": {"a": 13.834, "b": 6.854, "c": 9.838, "beta": 125.85}, "sites": [["Al", "4c", 0.25, 0.25, 0], ["V", "4e", 0, 0.4858, 0.25], ["V", "8f", 0.1248, 0.1031, 0.1823], ["O", "4a", 0, 0, 0], ["O", "8f", 0.0734, 0.3337, 0.1939], ["O", "8f", 0.1033, 0.3762, 0.9076], ["O", "8f", 0.1693, 0.0355, 0.8476], ["O", "8f", 0.2333, 0.1294, 0.1586]], "relaxed_in": "r²SCAN", "starting_structure": "a calculated one from the Alexandria database"}, "ground_state": {"method": "r²SCAN", "program": "our DFT code", "energy_above_hull_meV_per_atom": 7, "magnetic_order": "none"}, "notes_on_the_results": {"notes": ["Charges from +1 to −1 were calculated, in a supercell of 78 atoms whose images lie 9.8 Å apart. There, at one mean-value k-point, away from Γ, VASP relaxed ten defect structures with PBEsol, and then, with r²SCAN, the best at each charge that the defect held. A relaxation stops, often at its first step in the second functional, once it is predicted to gain under 4 meV more in the first or 8 meV in the second, and that gain is counted. One that runs out of steps may have up to 50 meV left. The size correction (after Kumagai and Oba) uses a static permittivity of 8.2 to 9.3 by axis. Of two sites it is on the one that is lowest at a charge of −1, by 0.07 eV in PBEsol. Its other charges were started only there, and on another site its levels may differ.", "Aligned by the mean electrostatic potential, HSE06's valence-band top lies 0.72 eV below r²SCAN's, and its conduction-band bottom 0.48 eV above r²SCAN's, whose gap is 2.70 eV with the supercell's settings. Unless it is said below, a deep level stays put while those edges move, so its depth changes by that edge's shift.", "The formation energies and levels are from single points in our DFT code with r²SCAN, at the same k-point, on the structures that VASP relaxed: the perfect cell's and the defect's at charges of +1, 0 and −1, and also as the trapped hole distorts it. The elements' energies are our DFT code's too, as the chemical potentials are. The structures, the spins, the orbitals that decide which states count and the relaxation that follows a capture are VASP's. So are r²SCAN's own gap and band edges above, and the energy by which the perfect crystal traps a carrier, which therefore compares only roughly with the energies here.", "At the level (0/−1) the hole is localised on a pair of O that were 2.70 Å apart. Its energy is taken from the orbital that it empties, in the distorted cell with that orbital filled, since r²SCAN would spread it out, and moves with the valence-band top from r²SCAN to HSE06. It isn't known whether the defect can turn positive, since no starting structure put a second hole into the first one's distortion.", "At a charge of −1, it has 4 O at 1.59 to 1.69 Å, where V had 4 O at 1.66 to 1.75 Å. At a charge of 0 the defect has the localised hole. It is shared by two O, which close from 2.70 to 2.53 Å and hold 50% and 35% of its orbital.", "At a charge of +1 it or the atoms near it can rearrange, but the best such structure that was found didn't come out stable: it has 4 O at 1.58 to 1.66 Å, where V had 4 O at 1.66 to 1.75 Å, and lies 0.3 Å off the site.", "These energies put the crystal 7 meV per atom above its competing phases of other formulas, which is within the functional's error, so it is taken as level with them, which narrows the chemical potentials' range or fixes them.", "At a charge of 0 the defect can capture an electron from the conduction-band bottom, which frees 2.10 eV. The atoms then move, by 1.6 amu^½ Å in mass-weighted distance, and give 0.78 eV to phonons, so the emission peaks at 1.32 eV. Of that relaxation, 0.27 eV is the correction for the cell's size, mostly for the ions' polarisation beyond it. The motion and its forces are only those within the cell. By the forces that set off that motion, the phonons' mean energy is 77 meV, and so the Huang–Rhys factor is 10. That makes the band 0.58 eV wide at half its height in the cold, and 0.61 eV at 300 K. The two states' parabolas cross 0.55 eV up, which is the classical barrier to capture without light. Any error in HSE06's gap passes into these energies. Stiff modes rule the phonons' mean energy, so the Huang–Rhys factor is a lower bound. The electron is taken from its band's edge, though by this method it first traps itself in this crystal, by 0.41 eV, which would lower the zero-phonon line by as much. In our tests in GaN, this method's emission peaks were 0.15 to 0.9 eV too low.", "By this method a hole also traps itself in the perfect crystal, by 0.43 eV, so no more than the rest of its depth binds it to the defect.", "O₂ is taken as no richer than at 1000 K and 1 bar, and all else is at 0 K. With the Fermi level less than 0.18 eV below the conduction-band bottom its energy is below zero, so it would form until it had pushed the Fermi level back.", "With two or more holes, this defect may have a lower structure than the search found, since two O atoms can then bond, and not every pair was tried. So the values that this is likeliest to change aren't given, and the others are for the structures that were found."]}, "run_times": {"this_property": ["Our DFT code, r²SCAN single point, 6 runs: from 6 s (26 atoms, 30 k-points) to 49 s (78 atoms, 1 k-point, spin-polarised) on 4 vCPUs, summing to 2.9 min.", "Our DFT code, HSE06 single point with band energies (26 atoms, 30 k-points, bands at 2 k-points): 2.6 min on 16 vCPUs (AMD EPYC).", "Our DFT code, r²SCAN single point with band energies (26 atoms, 60 k-points, bands at 4 k-points): 9 s on 16 vCPUs (AMD EPYC).", "Our DFT code, r²SCAN DFPT Γ-point phonons, permittivity and Born charges with their ground state (26 atoms, 45 k-points, further k-points of its own for the field's response): 61 s on 16 vCPUs (AMD EPYC).", "pydefect, finite-size charge corrections, 15 runs: 1 to 4 s each on 4 vCPUs (AMD EPYC), summing to 34 s.", "Our DFT code, r²SCAN single point with band energies (26 atoms, 60 k-points, bands at 13 k-points): 22 s on 4 vCPUs (Intel Xeon).", "Its runs, timed or not, include those on the perfect crystal, and any on an element, but not those behind its hull of competing phases."]}}